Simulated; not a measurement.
{"formula": "Ca2MnF6", "space_group": "P4_2/mnm", "property": "dielectric response", "method": {"name": "r²SCAN+U (U = 1.7 eV on Mn) finite displacements for the vibrations and the Born charges, by forces and Berry phases, and HSE06 perturbation theory for the electronic permittivity, at 0 K, in its magnetic order", "program": "dft", "known_error": "In our tests of this method on magnetic insulators in which HSE06 gave a value, most of them with a U, the electronic permittivity was typically 5% from the measured one (12 crystals, whose mean errors reached 10%), and the static one typically 7% (15, many measured at room temperature, whose mean errors reached 21%)."}, "notes": ["Perturbation theory here doesn't take r²SCAN with spin, so the electronic permittivity is HSE06's, on the same structure.", "The indices and the reflectance, at normal incidence, hold well below the gap and above the vibrations, and the polarisability is by Clausius and Mossotti's relation. A single permittivity is a mean over directions, and the single index and the reflectance follow from the mean electronic permittivity. The principal indices are listed lowest first, and the birefringence is their spread.", "Tensors have x along a and y in the plane of a and b, and a Born tensor is that of the atom at its site's listed position, with a row for each direction of the field. An element's sites are numbered in the structure's order.", "The listed frequencies are harmonic, at Γ and transverse, with each degenerate set given once. Stability away from Γ wasn't calculated.", "The remaining notes are on the crystal's structure and ground state.", "In our tests on five chlorides and bromides, the gap in r²SCAN with a U was up to 1.5 eV too narrow. We have tested no fluoride, whose gap may be several eV too narrow.", "r²SCAN+U can choose the wrong magnetic order, or give one to a crystal that really has none."], "caution": "The crystal's structure or ground state is in some doubt; see the notes after the results.", "values": {"static_permittivity": 6.67, "electronic_permittivity": 2.05, "ionic_permittivity": 4.63, "refractive_index": 1.43, "principal_refractive_indices": [1.42, 1.42, 1.45], "birefringence": 0.029, "reflectance_below_the_gap": 0.031, "electronic_polarisability_Å3_per_formula_unit": 8.28, "static_permittivity_tensor": [[7.17, 0, 0], [0, 7.17, 0], [0, 0, 5.68]], "electronic_permittivity_tensor": [[2.02, 0, 0], [0, 2.02, 0], [0, 0, 2.1]], "born_charges_e": [{"site": "Ca", "mean": 2.34, "tensor": [[2.26, 0.13, 0], [0.13, 2.26, 0], [0, 0, 2.49]]}, {"site": "Mn", "mean": 2.28, "tensor": [[2.2, 0.14, 0], [0.14, 2.2, 0], [0, 0, 2.46]]}, {"site": "F1", "mean": -1.16, "tensor": [[-1.14, -0.41, 0], [-0.41, -1.14, 0], [0, 0, -1.18]]}, {"site": "F2", "mean": -1.16, "tensor": [[-1.11, -0.36, -0.06], [-0.36, -1.11, -0.06], [-0.04, -0.04, -1.27]]}], "infrared_active_frequencies_cm-1": [94, 129, 148, 209, 252, 273, 292, 306, 321, 347, 358, 420], "permittivity_that_each_adds": [0.0, 0.79, 1.47, 0.01, 0.05, 0.01, 0.01, 1.01, 0.13, 0.16, 0.98, 0.0], "other_optical_frequencies_cm-1": [40, 80, 98, 103, 119, 124, 168, 188, 195, 212, 215, 217, 254, 264, 294, 322, 325, 325, 354, 355, 365, 432, 448, 449, 470], "highest_polar_longitudinal_frequency_cm-1": 504}, "structure": {"cell": {"a": 5.075, "c": 10.419}, "sites": [["Ca", "4e", 0, 0, 0.3339], ["Mn", "2a", 0, 0, 0], ["F", "4f", 0.2961, 0.2961, 0], ["F", "8j", 0.3113, 0.3113, 0.3405]], "relaxed_in": "r²SCAN+U (U = 1.7 eV on Mn)", "starting_structure": "a calculated one from the Alexandria database"}, "ground_state": {"method": "r²SCAN+U", "program": "dft", "energy_above_hull_meV_per_atom": 60, "magnetic_order": "ferromagnetic", "kind_of_order_is_decided_in_this_method": false}, "notes_on_the_results": {"notes": ["Of the 4.63 that the ions add to the mean permittivity, 1.47 comes from the vibration at 148 cm⁻¹ (kinetic energy 79% F and 15% Mn), 1.01 from that at 306 cm⁻¹ (61% F and 30% Ca) and 0.98 from that at 358 cm⁻¹ (71% F and 27% Ca). The lowest vibration that adds 0.1 or more is at 129 cm⁻¹ (80% F and 17% Ca), and adds 0.79. The polar vibrations' mean frequency, weighted by what each adds and taken over inverse squares, is 184 cm⁻¹.", "The lowest optical vibration's kinetic energy is 100% F, and the highest one's 59% F and 41% Ca.", "The structure's symmetry forbids piezoelectricity.", "For comparison, the crystal was relaxed again and calculated wholly in PBEsol, with a U of 3.9 eV on Mn. Its volume there is 0.3% smaller. Its gap on the k-mesh is then 4.29 eV. That gives a mean electronic permittivity of 2.23 and a static one of 7.17, with the lowest vibration at 50 cm⁻¹. That relaxation, and any run in PBEsol with phonons or Berry phases, count in this record's times, but not in its values.", "The remaining notes are on the crystal's structure and ground state.", "The magnetic order is undecided, since the lowest states are too close to rank with confidence.", "The gap depends on the order: in r²SCAN+U and on the same k-points, another state, with opposed spins and no net moment, has a gap that is 0.24 eV wider."]}, "run_times": {"this_property": ["r²SCAN+U finite-difference Γ-point phonons with their ground state (18 atoms, 75 k-points, spin-polarised): 2.7 min on 16 vCPUs (Intel Xeon).", "r²SCAN+U single point with Berry-phase polarisation, 6 runs (18 atoms, 75 k-points, spin-polarised): 21 to 54 s each on 4 vCPUs (Intel Xeon), summing to 4.8 min.", "r²SCAN+U single point with Berry-phase polarisation, 7 runs (18 atoms, 75 k-points, spin-polarised): 11 to 31 s each on 16 vCPUs, summing to 1.7 min.", "HSE06 single point (18 atoms, 8 k-points, spin-polarised): 14 s on 16 vCPUs (Intel Xeon).", "HSE06 DFPT permittivity and Born charges with their ground state (18 atoms, 8 k-points, further k-points of its own for the field's response, spin-polarised): 1.9 min on 16 vCPUs (AMD EPYC).", "PBEsol+U single point, 2 runs (18 atoms, spin-polarised): 20 s (75 k-points) and 32 s (144 k-points) on 4 vCPUs (Intel Xeon).", "PBEsol+U relaxation (18 atoms, 75 k-points, spin-polarised, 5 steps): 9 s on 16 vCPUs (AMD EPYC).", "PBEsol+U single point with band energies (18 atoms, 144 k-points, bands at 43 k-points, spin-polarised): 33 s on 16 vCPUs (Intel Xeon).", "PBEsol+U single point with band energies (18 atoms, 144 k-points, bands at 15 k-points, spin-polarised): 43 s on 4 vCPUs (Intel Xeon).", "PBEsol+U DFPT Γ-point phonons, permittivity and Born charges with their ground state (18 atoms, 75 k-points, further k-points of its own for the field's response, spin-polarised): 51 s on 16 vCPUs (AMD EPYC).", "Together these used 2.6 vCPU-hours."]}}